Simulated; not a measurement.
{"formula": "Y4UAs5", "space_group": "I4/m", "property": "plasma frequency and Fermi velocity", "method": {"name": "r²SCAN", "program": "The DFT code and BoltzTraP2 26.3.1", "known_error": "In our tests on 28 metals, its plasma frequencies missed the measured ones by 13% in the median and were mostly too high, most of all in the magnets Fe and FeSn, at 1.7 and 2.6 times the measured."}, "notes": ["BoltzTraP2 interpolated the bands from 914 irreducible k-points. The sums over the Fermi surface are at 300 K, without spin–orbit coupling. The plasma frequency is Drude's, unscreened. All electrons are taken to have one mean free path λ, which isn't calculated. Correlations that make electrons heavier are left out.", "In reality an actinide's 5f bands are much changed by spin–orbit coupling and by correlation, which are left out, so these figures are only a rough guide wherever those bands reach the Fermi level.", "These are the figures of the magnetic order that is given, and can change much with that order.", "The remaining notes are on the crystal's structure and ground state.", "A partly filled 5f shell has several states in r²SCAN, and a calculation can end in one that is up to 0.1 eV per atom above the lowest, with another gap and another ranking of the magnetic orders. In our tests, r²SCAN's volumes for metals with moments on uranium ran from 4% too small to 7% too large.", "DFT can miss strong correlation in the 5f bands of uranium, so the real states at the Fermi level may be quite different.", "r²SCAN can give a metal moments that are too large, or that the real one lacks, and can choose the wrong order."], "caution": "The crystal's structure or ground state is in some doubt; see the notes after the results.", "structure": {"cell": {"a": 9.227, "c": 5.836}, "sites": [["Y", "8h", 0.1994, 0.3999, 0], ["U", "2a", 0, 0, 0], ["As", "2b", 0, 0, 0.5], ["As", "8h", 0.0992, 0.7007, 0]], "relaxed_in": "r²SCAN", "starting_structure": "a calculated one from the Alexandria database"}, "values": {"plasma_frequency_eV": 2.34, "rms_fermi_velocity_1e5_m_per_s": 4.33, "resistivity_times_mean_free_path_1e-16_ohm_m2": 43.9, "lowest_plasma_frequency_eV": 2.3, "highest_plasma_frequency_eV": 2.42, "resistivity_times_mean_free_path_along_best_axis_1e-16_ohm_m2": 38.7, "resistivity_times_mean_free_path_along_worst_axis_1e-16_ohm_m2": 47.1, "spin_polarisation_of_current_percent": -14}, "ground_state": {"method": "r²SCAN", "program": "dft", "energy_above_hull_meV_per_atom": 6, "magnetic_order": "ferromagnetic"}, "notes_on_the_results": {"notes": ["The plasma frequency is 2.30 eV in the ab plane and 2.42 along c, with a root mean square of 2.34.", "The resistivity times λ is 47.1 × 10⁻¹⁶ Ω m² in the ab plane and 38.7 along c, with a harmonic mean of 43.9.", "The mean plasma frequency is 1.54 eV for the majority spin and 1.76 eV for the minority spin, which add in squares. In these sums the two spins have 0.22 and 0.06 states per eV and atom, with root-mean-square velocities of 3.24 and 6.84 × 10⁵ m/s. With one relaxation time, the current's spin polarisation is 14%, in favour of the minority spin.", "The remaining notes are on the crystal's structure and ground state.", "The ground state's moments on uranium are the spins alone, without the orbital moments that spin–orbit coupling brings. The real moments on uranium, and their order, may be quite different, and in many such metals they vanish.", "Spin–orbit coupling takes the ground state's density of states at the Fermi level from 0.28 to 0.39 per eV per atom."]}, "run_times": {"this_property": ["r²SCAN single point with band energies, 8 runs (10 atoms, 360 k-points, spin-polarised): from 4.0 min (bands at 125 k-points) to 5.5 min (bands at 457 k-points) on 16 vCPUs (AMD EPYC), summing to 37 min.", "BoltzTraP2, band interpolation and Boltzmann transport, 4 runs (10 atoms, 11 bands): from 5 s (352 irreducible k-points) to 9 s (125 irreducible k-points) on 4 vCPUs (AMD EPYC), summing to 28 s.", "Together these used 9.9 vCPU-hours."]}}